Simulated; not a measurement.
{"formula": "TlMgVCl6", "space_group": "C2/c", "property": "refractive index and optical absorption", "method": {"name": "r²SCAN+U+rVV10 by independent particles, moved to HSE06's gap, without excitons, local fields, phonons or spin–orbit coupling", "program": "dft", "known_error": "We have no test on magnets, and in our tests on 54 other crystals with direct gaps over 1.2 eV, it missed the refractive index measured below the gap by 3% on average."}, "notes": ["In a magnet one shift for all transitions is crude, and those within an ion's own shell, which colour many such crystals, are missing. If p, d or f levels of Tl form a band edge, spin–orbit coupling mixes them, which can brighten a weak or forbidden transition, though not one that parity forbids, and can shrink the spread between polarisations.", "The onsets share the error of HSE06's gap. In our tests on 44 magnetic insulators of 3d metals, HSE06 missed the measured gap, mostly an edge of absorption, by 0.7 eV on average, and was usually too wide.", "Coordinates of k are in the reciprocal axes of the conventional cell.", "The remaining notes are on the crystal's structure and ground state.", "In our tests on five chlorides and bromides, the gap in r²SCAN with a U was up to 1.5 eV too narrow.", "r²SCAN+U+rVV10 can choose the wrong magnetic order, or give one to a crystal that really has none.", "With a U, an order of the d orbitals can distort a crystal far more than it really does."], "caution": "The crystal's structure or ground state is in some doubt; see the notes after the results.", "structure": {"cell": {"a": 6.36, "b": 10.989, "c": 13.83, "beta": 90.59}, "sites": [["Tl", "4a", 0, 0, 0], ["Mg", "4e", 0, 0.3331, 0.25], ["V", "4e", 0, 0.668, 0.25], ["Cl", "8f", 0.1233, 0.4946, 0.8519], ["Cl", "8f", 0.1786, 0.1896, 0.8509], ["Cl", "8f", 0.1938, 0.182, 0.3501]], "relaxed_in": "r²SCAN+U+rVV10 (U = 1 eV on V)", "starting_structure": "a calculated one from the Alexandria database"}, "values": {"refractive_index_at_long_wavelengths": 1.82, "electronic_permittivity": 3.33, "refractive_index_at_589_nm": 1.88, "refractive_index_at_589_nm_by_polarisation": {"at 24° from a": 1.85, "along b": 1.87, "at 25° from c": 1.9}, "birefringence_at_long_wavelengths": 0.037, "birefringence_at_589_nm": 0.052, "abbe_number": null, "onset_of_direct_absorption_at_1_per_μm_eV": 2.87, "onset_above_band_gap_eV": 0.24, "onset_of_direct_absorption_at_10_per_μm_eV": 4.55, "direct_absorption_at_589_nm_per_μm": 0, "efficiency_of_an_ideal_solar_cell_0.5_μm_thick_by_direct_absorption_percent": 5.2}, "ground_state": {"method": "r²SCAN+U+rVV10", "program": "dft", "energy_above_hull_meV_per_atom": 27, "magnetic_order": "ferromagnetic", "kind_of_order_is_decided_in_this_method": false}, "notes_on_the_results": {"notes": ["Every transition is moved up by 1.33 eV, which makes the least direct gap 2.72 eV, as in HSE06. The band gap in HSE06 is 2.63 eV, and without phonons nothing is absorbed between the two.", "The transition across r²SCAN+U+rVV10's least direct gap, at the zone-boundary point k = (0, 1, 0), is weak: its Kane energy 2|p|²/m is 0.04 eV, as a mean over polarisations. No transition at that point up to 3.0 eV higher has a mean Kane energy of 1 eV.", "Some polarisation reaches 1 per μm at 2.77 eV, and at 2.89 eV all of them do, a spread of 0.12 eV. The first polarisation lies nearly perpendicular to the ab plane and the last along b, 90° apart. In between, the strongest absorption falls back to 1.3 per μm, at 2.89 eV.", "Up to 10 eV, the mean ε₂, smoothed by 0.1 eV, has 6 peaks, of which the lowest in energy and the most prominent are 0.23 at 3.0 eV, 1.1 at 4.7 eV, 4.8 at 7.4 eV and 3.9 at 8.2 eV.", "The mean index rises by 0.0484 from 656 to 486 nm, for an Abbe number of 18.1, which doesn't count, since the crystal absorbs at or near those wavelengths.", "Sunlight (AM1.5G) offers 4.7 mA/cm² above the band gap of 2.63 eV, of which a film 500 nm thick on a mirror, with no reflection at its front, absorbs 2.5 by direct transitions. With only the radiative loss of a perfect absorber with that gap, a film's efficiency would be 5.2%.", "The remaining notes are on the crystal's structure and ground state.", "The crystal's relaxation began in space group P-31c with 18 atoms in the primitive cell, and didn't keep that symmetry.", "The magnetic order is undecided, since the lowest states are too close to rank with confidence.", "The gap depends on the order: in r²SCAN+U+rVV10 and on the same k-points, another state, with opposed spins and no net moment, has a gap that is 0.16 eV wider."]}, "run_times": {"this_property": ["HSE06 single point with band energies (18 atoms, 24 k-points, bands at 2 k-points, spin-polarised): 73 s on 32 vCPUs (Intel Xeon).", "r²SCAN+U+rVV10 single point with independent-particle optics (18 atoms, 96 k-points, 48-point k-mesh for the optics, 177 bands, k·p interpolation between the k-points, spin-polarised): 87 s on 16 vCPUs (Intel Xeon).", "r²SCAN+U+rVV10 single point with independent-particle optics (18 atoms, 96 k-points, 1 k-point for the optics, 38 empty bands, spin-polarised): 67 s on 16 vCPUs (Intel Xeon).", "Together these used 80 vCPU-minutes."]}}